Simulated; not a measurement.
{"formula": "C3H5ClCu2N4S", "space_group": "C2/c", "property": "Bader charges", "method": {"name": "r²SCAN+rVV10, with Bader's analysis of the density", "program": "our DFT code", "known_error": "In our tests on over 100 crystals, our DFT code's and VASP's mean charges of an element differed by 0.01 e in the median, and by about 0.3 e at most, in perchlorates, where our DFT code's match a calculation with all the electrons."}, "notes": ["Sites are numbered by element in the order of the structure's list, and are given only where an element's atoms differ by 0.05 e or more.", "A Bader charge is not an oxidation state: in a salt it's usually smaller, and in an alloy it also counts how the atoms share the space.", "Our own script averages the atoms' charges, and gives any maximum of the density on a bond between two like atoms of a non-metal or metalloid to those atoms.", "The remaining notes are on the crystal's structure and ground state.", "r²SCAN+rVV10 puts Cu's and Ag's filled d levels too high, so such a compound's gap is typically 0.6 to 1.1 eV too narrow, and can close."], "values": {"mean_charges_e": {"Cu": 0.71, "C": 0.26, "N": -0.47, "H": 0.05, "S": 0.12, "Cl": -0.66}, "charges_of_unlike_sites_e": {"C1": -0.09, "C2": -0.01, "C3": 0.89, "N1": -0.2, "N2": -0.2, "N3": -0.75, "N4": -0.76, "H1": 0.08, "H2": 0.01, "H3": 0.04, "H4": 0.08, "H5": 0.03}, "mean_basin_volumes_Å3": {"Cu": 13.7, "C": 8.8, "N": 11.5, "H": 6.4, "S": 22.0, "Cl": 28.4}}, "structure": {"cell": {"a": 11.036, "b": 8.22, "c": 17.183, "beta": 103.38}, "sites": [["Cu", "8f", 0.1373, 0.1174, 0.0045], ["Cu", "8f", 0.1432, 0.2356, 0.8131], ["C", "8f", 0.0857, 0.4178, 0.3812], ["C", "8f", 0.0869, 0.2345, 0.3844], ["C", "8f", 0.1907, 0.0673, 0.6599], ["N", "8f", 0.0121, 0.1712, 0.6539], ["N", "8f", 0.0146, 0.1198, 0.582], ["N", "8f", 0.1258, 0.0502, 0.584], ["N", "8f", 0.1222, 0.1416, 0.7042], ["H", "8f", -0.0087, 0.4665, 0.3654], ["H", "8f", 0.0328, 0.1819, 0.3287], ["H", "8f", 0.0452, 0.1958, 0.4331], ["H", "8f", 0.1342, 0.4737, 0.4374], ["H", "8f", 0.1813, 0.1852, 0.3962], ["S", "8f", 0.1562, 0.4954, 0.3022], ["Cl", "8f", 0.2096, 0.3589, 0.0761]], "relaxed_in": "r²SCAN+rVV10", "starting_structure": "a measured one from the Crystallography Open Database"}, "ground_state": {"method": "r²SCAN+rVV10", "program": "our DFT code", "energy_above_hull_meV_per_atom": 300, "magnetic_order": "none"}, "notes_on_the_results": {"notes": ["The basins leave out 4% of the cell, where the density is under 0.001 electrons per bohr³."]}, "run_times": {"this_property": ["Our DFT code, r²SCAN+rVV10 single point with Bader charges (64 atoms, 64 k-points): 62 s on 16 vCPUs (AMD EPYC)."]}}